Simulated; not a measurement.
{"formula": "NaF", "space_group": "Fm-3m", "property": "relaxed structure and ground state", "method": {"name": "SCAN", "program": "VASP 6.6.1", "in_general": "The crystal is relaxed with density functional theory in VASP, a plane-wave PAW code, using SCAN, a meta-GGA functional, with spin. DFT starts from a learned potential's guess (PET-MAD or PET-OMat) where that lies near the starting structure, and from the starting structure too where the guess goes far. A few collinear magnetic orders are tried wherever a moment survives, and the relaxation keeps the starting symmetry unless such an order lowers it. All this is at 0 K, for perfectly ordered crystals, without zero-point energy, spin–orbit coupling, a Hubbard U or long-range dispersion forces. VASP gives the energies, forces and stresses, and our own optimiser moves the atoms and the cell, with the stress corrected for the finite cutoff."}, "structure": {"cell": {"a": 4.543}, "sites": [["Na", "4a", 0, 0, 0], ["F", "4b", 0.5, 0.5, 0.5]], "relaxed_in": "SCAN", "starting_structure": "a measured one from the Crystallography Open Database", "before_relaxation": {"space_group": "Fm-3m", "cell": {"a": 4.634}, "sites": [["Na", "4a", 0, 0, 0], ["F", "4b", 0.5, 0.5, 0.5]]}}, "values": {"volume_Å3_per_atom": 11.72, "density_g_per_cm3": 2.97, "formation_energy_eV_per_atom": -2.985, "band_gap_eV": 7.38, "least_direct_gap_eV": 7.38, "magnetic_order": "none"}, "measured": ["Measured at 303 K: a = 4.634 Å (Deshpande, Acta Crystallographica, 1961; COD 9007457). The relaxed volume is 5.8% smaller."], "notes_on_the_results": {"notes": ["Relaxed NaF: space group Fm-3m, 2 atoms in the primitive cell, 11.72 Å³ per atom, 2.97 g/cm³", "Neighbours: Na has 6 F at 2.27 Å [NaF₆ octahedron]. F has 6 Na at 2.27 Å. The shortest Na–Na distance is 3.21 Å.", "Formation energy: −2.985 eV per atom, from bcc Na (space group Im-3m) and F₂ molecules.", "Magnetism: no moments survive from a start with parallel spins.", "Band gap (SCAN): 7.38 eV, direct, at Γ."]}, "run_times": {"this_calculation": ["VASP, SCAN single point, 2 runs (2 atoms): 17 s (9×9×9 k-mesh) and 31 s (6×6×6 k-mesh, spin-polarised, light settings) on 4 vCPUs (AMD EPYC).", "The learned potential PET-OMat, finite-difference Hessian to precondition DFT's relaxation (2 atoms): 15 s on 4 vCPUs (AMD EPYC).", "VASP, SCAN relaxation (2 atoms, 6×6×6 k-mesh, 3 steps): 43 s on 4 vCPUs (AMD EPYC).", "VASP, SCAN single point with band energies (2 atoms, 7×7×7 k-mesh, bands at 98 k-points): 64 s on 4 vCPUs (AMD EPYC).", "Together these used 11 vCPU-minutes."]}}